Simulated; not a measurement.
{"fragment": "H2O", "formula": "H2O", "covered_by": "(MeCp)*, 3 in the cell, or 1.6 a nm²", "abbreviations": {"MeCp": "methylcyclopentadienyl, C6H7"}, "face": "Ir(211)", "about": "Part of a network of reactions for the thermal atomic layer deposition of Ir on itself. The slab was cut from the crystal at rev-vdW-DF2's lattice (a = 3.859 Å), and is 8.5 Å thick, with its lowest 50% of atoms held. It has (111) terraces three atoms wide, between (100) steps. In rev-vdW-DF2's tests of this slab with Cl, CO and an adatom, a finer k-mesh than the energies' moved an energy of adsorption by up to 0.008 eV (0.4%), a wider cell (where the site was the same) by 0.009 eV (0.5%), and more held layers by 0.02 eV (1.2%), where the percentages are of those energies' mean size.", "method": "Plane-wave PAW DFT in our DFT code. rev-vdW-DF2 made the structures and vibrations, from starts that learned potentials proposed, and r²SCAN+rVV10, optB88-vdW and RPBE are single points on those structures. optB88-vdW is close kin to rev-vdW-DF2, so their agreement shows little. RPBE has no dispersion, so it binds large fragments too weakly, to the slab and to each other. A star marks what is adsorbed. Energies are electronic, with no zero-point energy unless they say so. PET-MAD ran with D3 dispersion. The slab is Ir120, with its lowest 60 atoms held, in a cell of 1.82 nm² by 25 Å, with a dipole correction. Its k-mesh is 2×2 shifted for structures and 2×2 shifted for energies, which are extrapolated from a Gaussian smearing of 0.2 eV. Each energy had a search for lower electronic states. rev-vdW-DF2's also tested for a magnet, and the other methods have spin only where it found one. In a bond or a structure the slab's atoms are marked (s) and the layer's (l), and z is from the slab's highest atom under the layer alone. Atoms count as bonded within 1.22 times the sum of their covalent radii plus 0.1 Å, and hollows of different stacking aren't told apart. Wavenumbers are with the slab held still, so by the reduced mass the stretch of a bond to one of its atoms is too low, by up to about half where that atom is much the lighter. The layer is held still too, so the stretch of a heavy atom's bond to one of its light atoms can be several times too low. The layer's copies are spectators, and whatever the equation names is added to them. Every structure has that same count, which stay whole on the slab but are arranged anew, and its energy is taken against the layer alone, as its own search arranged it, which needn't be the lowest way. What is added can squeeze the spectators into the rest of a small cell, which can cost more than on a wide face at this coverage. Only a metal atom that is added, bare or in a complex, may bond to spectators, and not if one of its ligands is their like. Any other bond to one counts as another species, and so as another step. Whether such a layer would form, or last at a process's temperature, isn't tested here.", "the_layer_alone_in_rev-vdW-DF2": {"copies_by_their_bonds": {"C to 1 Ir (×5)": 2, "C to 1 Ir (×4)": 1}}, "known_errors": ["Against 9 binding energies of H, O and small molecules on Ru, Rh and Ir, derived from measurements, the mean absolute error was 0.33 eV (29% of the mean size) in rev-vdW-DF2, 0.49 (43%) in r²SCAN+rVV10, 0.33 (29%) in optB88-vdW and 0.29 (25%) in RPBE. In rev-vdW-DF2, all of them were too strong. RPBE's error is mostly that of NH₃ and two alkanes, which it binds too weakly or not at all. In rev-vdW-DF2, 7 differences between them of over 0.2 eV (0.61 on average) were 25% off, and 100% had the right sign. So rev-vdW-DF2 missed our pass mark (0.2 eV and 25%, with differences under 50% off and 85% right in sign). Trends between faces are barely tested. No measured case had a halogen, a precursor or a large ligand, or was on Mo or a compound.", "That check is of clean faces. Among spectators only two values were checked, water's binding among O on Ru and CO's barrier to burning among O on Rh (with 0.44 of a layer, against the measured 0.5), and the mean absolute error was 0.18 eV (20% of the mean size) in rev-vdW-DF2, 0.33 (37%) in r²SCAN+rVV10, 0.18 (21%) in optB88-vdW and 0.27 (30%) in RPBE. These are too few for a pass.", "A lower arrangement may exist. A fragment that is no step's reactant has seldom had such a start.", "Of 161 random states and tops on covered faces, a search twice as long from another seed found one lower by over 0.1 eV for 29 (18%), by 1.12 eV at most, and only a higher one for 25. It found one for 1 of the 2 that had none.", "In 14 random cases with no spin in the narrower cells, VASP's r²SCAN+rVV10 gave the saddles' heights over their two ends within 0.008 eV of this program's on average (1.0% of their mean size), and 0.04 eV at worst."], "search": "The learned potential PET-MAD relaxed 66 starts, and then 32 changes to the lowest. Another learned potential relaxed the lowest again. DFT relaxed 4 of the proposed structures.", "reaction": "H2O(g) → H2O*", "its_energy_eV": {"covered": {"rev-vdW-DF2": -0.64, "r²SCAN+rVV10": -0.79, "optB88-vdW": -0.63, "RPBE": -0.16, "range": "0.63 eV, 114% of their mean size (0.16 eV without RPBE)", "signs": "agree"}, "clean": {"rev-vdW-DF2": -0.72, "r²SCAN+rVV10": -0.9, "optB88-vdW": -0.71, "RPBE": -0.29}}, "rise_from_the_clean_face_eV": {"rev-vdW-DF2": 0.08, "r²SCAN+rVV10": 0.1, "optB88-vdW": 0.08, "RPBE": 0.13, "range": "0.05 eV, of values near zero (0.02 eV without RPBE)", "signs": "agree"}, "in_rev-vdW-DF2": {"bonded": "O to 1 Ir", "bonded_on_the_clean_face": "O to 1 Ir", "bonds_to_the_slab_Å": {"O1–Ir(s)": [2.31]}, "own_bonds_Å": {"O1–H2": 0.98, "O1–H3": 0.99}, "bader_charge_e": 0.05, "bader_charges_e": {"O1": -1.08, "H2": 0.57, "H3": 0.56}, "work_function_eV": {"the_layer_alone": 4.12, "with_it": 4.07}, "wavenumbers_cm-1": "82 101 209 222 601 667 1542 3331 3531", "to_the_nearest_spectators_Å": ["O1–H(l) 2.96", "H3–H(l) 3.23", "H2–H(l) 4.98"], "structure_Å": "O1 0.00 0.00 1.70; H2 0.02 0.98 1.69; H3 0.81 -0.25 1.18; Ir(s) -1.47 -0.30 -0.05; H(l) 0.03 -2.84 2.56; H(l) 3.65 0.72 2.35; H(l) 2.62 5.21 2.11"}, "notes": ["Some of the clean face's values are from a cell of another width."], "run_times": ["a search for a fragment's layers with the learned potential PET-MAD (224 atoms): 5,634 s on 16 vCPUs (AMD EPYC).", "anneals by molecular dynamics, and relaxations with a learned potential, and not DFT (159 atoms): 67 s on one shared H100.", "relaxations with a learned potential, and not DFT, 2 runs (159 to 162 atoms): 1 to 2 s each on one shared H100.", "rev-vdW-DF2 relaxation of a slab in our DFT code, 8 runs (159 to 162 atoms): 404 to 920 s each on 16 vCPUs (AMD EPYC, Intel Xeon).", "rev-vdW-DF2 single point on a slab in our DFT code, with a search for lower electronic states, 4 runs (159 to 162 atoms): 77 to 537 s each on 16 vCPUs (AMD EPYC, Intel Xeon).", "a search for a fragment's poses with the learned potential PET-MAD (123 atoms): 286 s on 16 vCPUs (AMD EPYC).", "a search for a fragment's poses among spectators with the learned potential PET-MAD (162 atoms): 681 s on 16 vCPUs (AMD EPYC).", "r²SCAN+rVV10 single point on a slab in our DFT code, with a search for lower electronic states, 2 runs (159 to 162 atoms): 290 to 339 s each on 16 vCPUs (AMD EPYC).", "optB88-vdW single point on a slab in our DFT code, with a search for lower electronic states, 2 runs (159 to 162 atoms): 154 to 210 s each on 16 vCPUs (Intel Xeon).", "RPBE single point on a slab in our DFT code, with a search for lower electronic states, 2 runs (159 to 162 atoms): 71 to 82 s each on 16 vCPUs (AMD EPYC).", "rev-vdW-DF2 force constants of an adsorbate by finite differences in our DFT code (162 atoms): 1,002 s on 16 vCPUs (Intel Xeon)."]}